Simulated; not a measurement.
{"formula": "NbFeRhPt", "space_group": "Pmmm", "property": "magnetic ground state among collinear orders", "method": {"name": "r²SCAN", "program": "dft", "known_error": "On metals of V to Ni other than oxides and halides in our tests, it told rightly whether a magnet has a net moment or is an antiferromagnet in 82 of 96, made strong magnets' net moments 14% too large on average, and gave moments to 13 of 22 that have no magnetic order. Its competing phases and elements may have used any of our builds. Put on one zero, their energies agreed within 0.13 meV per atom in nine of ten, but about one magnetic run in fifty ended in another state."}, "notes": ["The moments are spins alone, and a site's is that within a sphere whose radius is about 0.4 of its atom's shortest bond.", "The values with spin–orbit coupling rest on a further run, with no atom moved and the spins started along c. All the others leave it out.", "Moments that are too large can reverse the polarisation's sign, as they do in iron.", "r²SCAN puts the magnetic metals Cr, Fe and Co too low in energy beside many of their compounds, so one that has been made can seem unstable, most of all where that element is among its competing phases.", "In our tests r²SCAN made most magnetic metals' net moments too large, a few by over half. A weak moment can be several times too large, and even a large one may not be real."], "caution": "Some of these results are doubtful; see the notes after them.", "values": {"magnetic_order": "ferrimagnetic", "kind_of_order_is_decided_in_this_method": true, "net_moment_μB_per_formula_unit": 1.89, "magnetisation_T": 0.38, "site_moments_μB": {"Nb": -0.6, "Fe": 2.74, "Rh": 0.1, "Pt": 0.05}, "spin_polarisation_at_fermi_level_percent": -68, "with_spin_orbit": {"sizes_of_spin_moments_μB": {"Nb": 0.59, "Fe": 2.73}, "net_spin_moment_μB_per_formula_unit": 1.9}, "without_it_on_the_same_k_points": {"sizes_of_spin_moments_μB": {"Nb": 0.6, "Fe": 2.74}, "net_spin_moment_μB_per_formula_unit": 1.89}, "list_of_orders": [{"order": "parallel spins on Fe with Nb opposed", "energy_meV_per_magnetic_atom": 0}, {"order": "spins opposed in 1/4 of the Fe–Fe pairs at 3.83 Å and none at 3.96 Å", "energy_meV_per_magnetic_atom": 51}, {"order": "spins opposed in half of the Fe–Fe pairs at 3.83 Å and none at 3.96 Å", "energy_meV_per_magnetic_atom": 67}, {"order": "spins opposed in half of the Fe–Fe pairs at 3.83 Å and all at 3.96 Å", "energy_meV_per_magnetic_atom": 184}, {"order": "spins opposed in all of the Fe–Fe pairs at 3.83 Å and none at 3.96 Å", "energy_meV_per_magnetic_atom": 221}]}, "structure": {"cell": {"a": 3.825, "b": 3.836, "c": 3.955}, "sites": [["Nb", "1a", 0, 0, 0], ["Fe", "1d", 0.5, 0, 0.5], ["Rh", "1f", 0.5, 0.5, 0], ["Pt", "1g", 0, 0.5, 0.5]], "relaxed_in": "r²SCAN", "starting_structure": "a calculated one from the Alexandria database"}, "ground_state": {"method": "r²SCAN", "program": "dft", "energy_above_hull_meV_per_atom": 27}, "notes_on_the_results": {"notes": ["By their coarse meshes of k-points, the list's energies can be several meV off.", "The polarisation is averaged over about 0.1 eV, and is negative since it favours the minority spin.", "This is the lowest state found from 11 collinear starts. The list's distances and energies, per Fe, are from rougher runs with fewer k-points, on the structure relaxed from parallel spins. With the two compared states relaxed and with the full k-points, the best other state of short period whose large spins aren't parallel (spins opposed in half of the pairs at 3.83 Å and none at 3.96 Å) lies 67 meV per Fe higher. An order that turns over less often, as with two layers up and two down, or unevenly, as with one spin in four, lies closer to parallel spins, at +51 meV per Fe in the rougher runs, but isn't counted as the best other state. The list leaves out further states, from +180 up."]}}